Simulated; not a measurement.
{"formula": "K2Pd(CO3)2", "space_group": "C2/m", "property": "band gap", "method": {"name": "HSE06, without phonons or spin–orbit coupling, but for the values that name the coupling", "program": "dft", "known_error": "We have no test on such crystals, and in our tests on nine compounds of Pd, Pt or Ir without moments, none an oxide, fluoride or chloride, HSE06 missed the measured gap by 0.3 eV on average, either way."}, "notes": ["If this gap lies between the filled and the empty d levels of Pd, excitations within that shell can absorb light far below it.", "Coordinates of k are in the reciprocal axes of the conventional cell."], "structure": {"cell": {"a": 11.275, "b": 5.004, "c": 6.123, "beta": 115.99}, "sites": [["K", "4i", 0.1937, 0, 0.7035], ["Pd", "2a", 0, 0, 0], ["C", "4i", 0.5014, 0, 0.7694], ["O", "4i", 0.3782, 0, 0.173], ["O", "8j", 0.0685, 0.28, 0.2661]], "relaxed_in": "r²SCAN", "starting_structure": "a calculated one from the Alexandria database"}, "values": {"band_gap_eV": 2.74, "gap_type": "indirect, but nearly direct", "valence_top_at": "zone-boundary point k = (0.5, 0.5, −0.5)", "conduction_bottom_at": "zone-boundary point k = (0.5, 0.5, 0)", "least_direct_gap_eV": 2.77, "least_direct_gap_at": "zone-boundary point k = (0.5, 0.5, 0)", "band_gap_with_spin_orbit_eV": 2.74}, "ground_state": {"method": "r²SCAN", "program": "dft", "energy_above_hull_meV_per_atom": 3, "band_gap_eV": 1.13, "magnetic_order": "none"}, "notes_on_the_results": {"notes": ["Spin–orbit coupling doesn't change the gap in r²SCAN on this structure, and so is taken not to change HSE06's."]}, "run_times": {"this_property": ["HSE06 single point with band energies (11 atoms, 135 k-points, bands at 6 k-points): 31 s on 16 vCPUs (Intel Xeon).", "r²SCAN+SOC single point with band energies (11 atoms, 60 k-points, with a search for the band edges over many further k-points): 10 s on 16 vCPUs (Intel Xeon).", "Together these used 11 vCPU-minutes.", "Of these, the runs added for a study of the band edges with spin–orbit coupling (methods run: r²SCAN+SOC) used 2.7 vCPU-minutes.", "A calculation may also rest on runs that weren't added for it."]}}